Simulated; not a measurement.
{"formula": "CaV0.5Mn0.5O3", "space_group": "Pnma", "property": "random alloy", "of": {"alloy": "CaV1-xMnxO3", "x": 0.5}, "method": {"name": "r²SCAN+U (U = 1.7 eV on Mn and 1 eV on V) on a special quasirandom cell of 80 atoms, at 0 K and without the entropy of mixing; the gap is HSE06's without spin–orbit coupling, from that cell's highest filled level to its lowest empty one", "program": "The DFT code, and icet 4.0 for the arrangement", "known_error": "In our tests on 44 magnetic insulators of 3d metals, HSE06 missed the measured gap, mostly an edge of absorption, by 0.7 eV on average, and was usually too wide."}, "notes": ["The gap is that of one small arrangement, whose outermost levels may lie on a few atoms, so it can differ in a larger cell.", "HSE06 can hold up the moments of an open d shell, and open a false gap in a compound that is really a metal, or make a real gap far too wide.", "r²SCAN+U can choose the wrong magnetic order for an end member, or give one to a crystal that really has none.", "The distances are means over each shared site's 6 nearest atoms.", "The formation energy is relative to fcc Ca, Mn's fitted energy, V's fitted energy and O₂'s fitted energy."], "caution": "Some of these results are doubtful; see the notes after them.", "values": {"band_gap_eV": 1.77, "mixing_energy_meV_per_atom": -11.1, "interaction_parameter_eV_per_shared_site": -0.222, "formation_energy_eV_per_atom": -2.754, "net_spin_moment_μB_per_atom": null, "mean_sizes_of_spin_moments_in_atomic_spheres_μB": {"Mn": 2.93, "V": 0.33}, "density_g_per_cm3": 4.35, "volume_Å3_per_atom": 10.77, "volume_above_vegards_law_percent": 2.3, "mean_nearest_neighbour_distances_Å": {"V–O": 1.91, "Mn–O": 1.97}}, "structure": {"cell": {"a": 5.413, "b": 7.464, "c": 5.334}, "sites": [["Ca", "4c", 0.0425, 0.25, 0.4937], [{"V": 0.5, "Mn": 0.5}, "4a", 0, 0, 0], ["O", "4c", 0.4824, 0.25, 0.573], ["O", "8d", 0.2117, 0.5385, 0.7062]], "relaxed_in": "r²SCAN+U", "starting_structure": "one between the relaxed CaVO3 and CaMnO3, both begun in the structure of CaVO3, which is a calculated one from the Materials Project"}, "ground_state": {"method": "r²SCAN+U", "program": "dft", "energy_above_hull_meV_per_atom": 66}, "notes_on_the_results": {"notes": ["Among measured and predicted phases the hull is of Ca10V6O25 (P-6), CaMn2O4 (Pbcm) and Ca2V2O7 (P-1), and lies 77 meV per atom below the end members in this structure, from which the mixing energy is taken.", "The cell's spins were started in the antiferromagnetic order that was found for CaMnO3, with its ions' orbitals filled as in the end members. No other start was tried, so a lower state may exist, and a real alloy's spins may be disordered. The mixing energy is taken from each end member's own lowest state, which for CaVO3 is antiferromagnetic.", "A U can give moments to a compound with one d electron that really has none, as it does the metal SrVO₃, and VO₂, whose ions really pair. An end member here has similarly small moments, so the alloy's values may share that doubt.", "The structure is the supercell's average, in CaVO3's symmetry, and the atoms lie up to 0.25 Å from its sites. A learned potential took the relaxation's first steps, and DFT finished it.", "The cell's net moment of 0.05 μB per atom doesn't count as a value, since it may depend on this one arrangement, and on how its spins were started."]}, "run_times": {"this_property": ["r²SCAN+U single point, 5 runs (20 atoms): from 13 s (150 k-points, light settings) to 21 s (36 k-points, spin-polarised) on 4 vCPUs (AMD EPYC), summing to 77 s.", "r²SCAN+U single point, 22 runs (spin-polarised): from 10 s (20 atoms, 192 k-points, light settings) to 60 s (40 atoms, 96 k-points, light settings) on 16 vCPUs, summing to 9.4 min.", "r²SCAN+U search for the lowest filling of the orbitals, 2 runs (20 atoms, 18 k-points, spin-polarised, light settings): 15 s to 5.1 min each on 4 vCPUs (AMD EPYC).", "r²SCAN+U relaxation, 2 runs (20 atoms, spin-polarised): 18 s (96 k-points, 10 steps) and 42 s (200 k-points, 8 steps) on 16 vCPUs (AMD EPYC).", "r²SCAN+U single point with band energies, 3 runs (20 atoms, 200 k-points, spin-polarised): from 16 s (bands at 10 k-points) to 32 s (bands at 181 k-points) on 16 vCPUs (AMD EPYC), summing to 73 s.", "The learned potential PET-OMat, first guess at the structure, which DFT may not use (20 atoms): 10 s on 4 vCPUs (AMD EPYC).", "r²SCAN+U single point, 6 runs (20 atoms): from 15 s (96 k-points, light settings) to 25 s (96 k-points, spin-polarised, light settings) on 4 vCPUs (AMD EPYC), summing to 2.1 min.", "r²SCAN+U single point, 22 runs (spin-polarised): from 7 s (20 atoms, 96 k-points, light settings) to 5.2 min (80 atoms, 48 k-points) on 16 vCPUs (AMD EPYC), summing to 11 min.", "r²SCAN+U relaxation, 4 runs (spin-polarised): from 14 s (20 atoms, 54 k-points, 5 steps) to 5.4 min (80 atoms, 3×3×3 k-mesh, 6 steps) on 16 vCPUs (AMD EPYC), summing to 6.5 min.", "r²SCAN+U single point with band energies, 6 runs (spin-polarised): from 22 s (20 atoms, 192 k-points, bands at 44 k-points) to 13 min (80 atoms, 48 k-points, bands at 119 k-points) on 16 vCPUs (AMD EPYC), summing to 22 min.", "The learned potential PET-OMat, relaxations of the shaken end members, with the choice of their supercell (80 atoms): 51 s on 4 vCPUs (AMD EPYC).", "icet and the learned potential PET-OMat, search for a special quasirandom structure, and its relaxation to start DFT from (80 atoms): 80 s on 4 vCPUs (AMD EPYC).", "r²SCAN+U relaxation, unconverged (80 atoms, 3×3×3 k-mesh, spin-polarised, 6 steps): 9.6 min on 16 vCPUs (AMD EPYC).", "HSE06 single point with band energies (80 atoms, 8 k-points, bands at 2 k-points, spin-polarised): 5.1 min on 32 vCPUs (AMD EPYC).", "Together these used 20 vCPU-hours.", "Its runs, timed or not, include those on its pure end members."]}}